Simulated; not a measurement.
{"formula": "Pr2Cu2O5", "space_group": "Pbam", "property": "band gap", "method": {"name": "HSE06, without phonons or spin–orbit coupling", "program": "our DFT code", "known_error": "In our tests on nine magnetic oxides of copper, HSE06's gap was always wider than the measured one, by 1.4 eV on average."}, "notes": ["Whether the gap is direct is judged in the zone of the magnetic cell, which is twice as large as the crystal's primitive cell and folds its bands.", "Real 4f levels can lie within the gap, and absorb light below it.", "Excitations within a partly filled d shell can absorb light far below this gap.", "The remaining notes are on the crystal's structure and ground state.", "Pr is calculated as trivalent, with its 4f electrons held in the core, so their moment and levels are left out. Its PAW file is pslibrary's, regenerated with an added f projector that was set by agreement with VASP.", "Pr's filled 4f level can really lie above the anions' bands, and narrow the gap greatly. Pr₂O₃'s measured optical gap is 3.9 eV (quoted by Boust et al., arXiv:2110.00400), while in our test HSE06 gave 5.3 with Pr's 4f shell frozen.", "r²SCAN can choose the wrong magnetic order, or give one to a crystal that really has none."], "values": {"band_gap_eV": 3.17, "gap_type": "indirect", "least_direct_gap_eV": 3.34, "sizes_of_the_largest_moments_within_atomic_spheres_μB": {"Cu": 0.68}}, "structure": {"cell": {"a": 5.634, "b": 10.236, "c": 3.8}, "sites": [["Pr", "4g", 0.1595, 0.147, 0], ["Cu", "4h", 0.1944, 0.4026, 0.5], ["O", "2b", 0, 0, 0.5], ["O", "4g", 0.2215, 0.399, 0], ["O", "4h", 0.0791, 0.7095, 0.5]], "relaxed_in": "r²SCAN", "starting_structure": "a calculated one from the Materials Project"}, "ground_state": {"method": "r²SCAN", "program": "our DFT code", "energy_above_hull_meV_per_atom": 15, "band_gap_eV": 0.92, "magnetic_order_without_4f_moments": "antiferromagnetic"}, "run_times": {"this_property": ["Our DFT code, HSE06 single point with band energies (36 atoms, 16 k-points, bands at 6 k-points, spin-polarised): 19 min on 16 vCPUs (AMD EPYC)."]}}